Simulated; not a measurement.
{"formula": "CoMnWO6", "space_group": "P-31c", "property": "effective masses", "method": {"name": "r²SCAN+U without spin–orbit coupling or phonons, as the bare bands' conductivity masses, averaged over each edge's carriers at 300 K", "program": "The DFT code and BoltzTraP2 26.3.1", "known_error": "We have no test on magnets, whose masses depend strongly on the functional and the U."}, "notes": ["A carrier's mass is the harmonic mean over directions.", "The distance to the next band is the least at one k-point, among the states within 0.1 eV of the edge.", "A density-of-states mass is that of one band with both spins which would hold as many carriers.", "The moments are held in their order, which a real crystal may have lost at 300 K. Another order, even of nearly the same energy, can halve or double a heavy mass.", "These masses can depend strongly on the U, and with the same U two codes differed by a quarter in one of our tests. Real carriers in such a crystal may hop as small polarons, which are left out.", "Coordinates of k are in the reciprocal axes of the conventional cell.", "The remaining notes are on the crystal's structure and ground state.", "In our tests on oxides, the gap in r²SCAN with a U missed measured ones by 0.5 eV on average, and was about as often too wide as too narrow.", "r²SCAN+U can choose the wrong magnetic order, or give one to a crystal that really has none."], "caution": "Some of these results are doubtful; see the notes after them.", "structure": {"cell": {"a": 4.955, "c": 8.915}, "sites": [["Co", "2b", 0, 0, 0], ["Mn", "2c", "1/3", "2/3", 0.25], ["W", "2d", "2/3", "1/3", 0.25], ["O", "12i", 0.0028, 0.3563, 0.1338]], "relaxed_in": "r²SCAN+U (U = 2.3 eV on Co, 1.7 eV on Mn and 3 eV on W)", "starting_structure": "a calculated one from the Alexandria database"}, "values": {"electron_mass_mₑ": 2.6, "electron_masses_by_direction_mₑ": {"in the ab plane": 2.0, "along c": 6.3}, "electron_density_of_states_mass_mₑ": 2.5, "effective_density_of_conduction_states_at_300_K_per_cm3": 1e+20, "conduction_bottom_at": "near k = (0.33, 0.33, 0.13)", "distance_to_the_next_conduction_band_of_its_spin_eV": 0.03, "distance_to_the_conduction_bottom_of_the_other_spin_eV": 0.45, "hole_mass_mₑ": 2.7, "hole_masses_by_direction_mₑ": {"in the ab plane": 3.0, "along c": 2.2}, "hole_density_of_states_mass_mₑ": 3.2, "effective_density_of_valence_states_at_300_K_per_cm3": 1.4e+20, "valence_top_at": "M", "distance_to_the_next_valence_band_of_its_spin_eV": 0.0, "distance_to_the_valence_top_of_the_other_spin_eV": 0.21}, "ground_state": {"method": "r²SCAN+U", "program": "dft", "energy_above_hull_meV_per_atom": 59, "magnetic_order": "ferrimagnetic"}, "notes_on_the_results": {"notes": ["HSE06 puts the conduction bottom near k = (0.67, −0.33, 0.07), so the electrons' masses may differ from these."]}, "run_times": {"this_property": ["r²SCAN+U single point with band energies, 6 runs (18 atoms, 320 k-points, spin-polarised): from 12 s (bands at 1 k-point) to 53 s (bands at 320 k-points) on 16 vCPUs (AMD EPYC), summing to 2.8 min.", "BoltzTraP2, band interpolation and Boltzmann transport (18 atoms, 11 bands, 281 irreducible k-points): 8 s on 4 vCPUs (AMD EPYC).", "Together these used 45 vCPU-minutes."]}}